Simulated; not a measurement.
{"material": "Sn(100) on NiGe(111) (MnP structure)", "family": "metal films on silicides and a germanide", "design": {"metal": "Sn(100)", "substrate": "NiGe(111)"}, "interface": "Sn(100) on NiGe(111) (MnP structure)", "metal_structure": "β-tin", "model": "A clean film on a clean face, at 0 K. It is strained to a common cell with at least six of its atoms to a layer, and never to a smaller one or a multiple of that, even where the two lattices match, so it usually meets the face at many different sites. The work of adhesion is the work to part them, or twice the metal's surface energy if that is less. The contact angle follows from it by the Young–Dupré equation.", "method": "r²SCAN+rVV10 with PAW at 450 eV, in the DFT code. The learned potential PET-MAD searched for the face's reconstruction and the film's placing, and DFT relaxed the lowest that it found, with the ceramic's lower half held and the film's outer layers rigid. There is no dipole correction. Each material's crystal and surface energy, and an insulator's band edges, were calculated once beforehand, and aren't among this design's timed runs.", "check_against_measurements": {"summary": "No measurement of wetting was found for these crystals, so the values are unchecked. On insulating oxides and halides, the same method's changes were 0.73 J/m² off, against 0.84 for predicting none.", "properties": {}}, "known_limit": "The work to part is the strained film's, while the metal's surface energy is the unstrained one. The contact angle, the cap on the work of adhesion and any interface energy therefore mix the two, and may be biased where the strain changes the film's area by over 5%, as it does in this cell. The size of that bias wasn't calculated.", "work_of_adhesion_J_per_m2": 1.19, "work_to_part_J_per_m2": 1.33, "work_to_part_before_sides_relax_J_per_m2": 1.56, "work_to_part_by_PET_MAD_J_per_m2": 1.02, "given_back_as_sides_relax_J_per_m2": {"film": 0.15, "ceramic": 0.08}, "contact_angle_degrees": 0, "metal_surface_energy_J_per_m2": 0.59, "ceramic_surface_energy_mean_of_both_faces_J_per_m2": 1.65, "first_layer_above_highest_ceramic_atom_angstrom": 1.93, "first_layer_to_nearest_ceramic_atom": {"Sn–Ge": {"least_angstrom": 2.77, "mean_angstrom": 2.89, "film_atoms": 8, "film_atoms_near_the_least": 7, "near_means_within_angstrom": 0.35}, "Sn–Ni": {"least_angstrom": 2.61, "mean_angstrom": 3.28, "film_atoms": 8, "film_atoms_near_the_least": 4, "near_means_within_angstrom": 0.35}}, "in_the_top_angstrom_of_a_cell_of_the_bare_face": "3 Ge", "area_angstrom2": 81.6, "film_principal_strains": [0.0668, 0.033], "angle_as_laid_between_film_shortest_in_plane_bond_and_face_shortest_repeat_degrees": 0.0, "k_mesh": [4, 2, 1], "crystals": ["NiGe is indexed in Pnma, with a = 5.301 Å, b = 3.433 Å, c = 5.782 Å, as DFT relaxed it. It started from the Crystallography Open Database's entry 9008935, which PET-MAD relaxed first."], "structure_relaxed_by_PET_MAD": {"cell_angstrom": [[-1.866, 6.46, 0.0], [-10.765, -6.46, 0.0], [0.0, 0.0, 30.742]], "elements": ["Ge", "Ge", "Ni", "Ni", "Ge", "Ge", "Ge", "Ge", "Ni", "Ni", "Ge", "Ge", "Ni", "Ni", "Ni", "Ni", "Ge", "Ge", "Ni", "Ni", "Ge", "Ge", "Ge", "Ge", "Ni", "Ni", "Ge", "Ge", "Ni", "Ni", "Ni", "Ni", "Ge", "Ge", "Ni", "Ni", "Ge", "Ge", "Ge", "Ge", "Ni", "Ni", "Ge", "Ge", "Ni", "Ni", "Ni", "Ni", "Ge", "Ge", "Ni", "Ni", "Ge", "Ge", "Ge", "Ge", "Ni", "Ni", "Ge", "Ge", "Ni", "Ni", "Ni", "Ni", "Sn", "Sn", "Sn", "Sn", "Sn", "Sn", "Sn", "Sn", "Sn", "Sn", "Sn", "Sn", "Sn", "Sn", "Sn", "Sn", "Sn", "Sn", "Sn", "Sn", "Sn", "Sn", "Sn", "Sn", "Sn", "Sn", "Sn", "Sn", "Sn", "Sn", "Sn", "Sn"], "positions_angstrom": [[-5.816, 2.986, 5.5], [-10.265, -3.475, 5.5], [-5.622, -1.825, 5.874], [-11.937, -1.825, 5.874], [-4.12, -0.046, 5.765], [-10.436, -0.046, 5.765], [-3.363, 5.435, 5.924], [-7.812, -1.025, 5.924], [-6.379, 0.759, 6.163], [-10.828, -5.702, 6.163], [-1.985, 2.28, 6.201], [-8.301, 2.28, 6.201], [-4.21, 1.978, 6.999], [-8.659, -4.482, 6.999], [-3.294, -1.88, 7.229], [-9.61, -1.88, 7.229], [-5.588, -2.216, 8.124], [-11.903, -2.216, 8.124], [-1.098, -0.646, 8.326], [-7.413, -0.646, 8.326], [-5.98, 1.18, 8.425], [-10.429, -5.28, 8.425], [-3.387, 0.144, 8.519], [-9.702, 0.144, 8.519], [-1.968, 1.981, 8.674], [-8.284, 1.981, 8.674], [-3.775, 3.539, 8.74], [-8.224, -2.922, 8.74], [-6.042, 3.192, 9.642], [-10.491, -3.268, 9.642], [-5.157, -0.655, 9.914], [-11.472, -0.655, 9.914], [-2.945, 5.51, 10.693], [-7.395, -0.971, 10.693], [-2.973, 0.528, 10.891], [-9.289, 0.524, 10.889], [-1.542, 2.389, 10.963], [-7.866, 2.403, 10.96], [-5.192, 1.335, 11.376], [-9.63, -5.128, 11.412], [-3.838, 3.205, 10.996], [-8.291, -3.263, 10.995], [-3.804, -1.774, 11.508], [-10.125, -1.78, 11.509], [-1.553, 4.367, 12.19], [-5.979, -2.089, 12.221], [-0.876, 0.681, 12.501], [-7.205, 0.668, 12.463], [-3.053, 0.233, 13.502], [-9.39, 0.204, 13.515], [-5.164, 1.117, 13.887], [-9.604, -5.329, 13.959], [-4.466, 3.267, 14.518], [-8.799, -3.179, 14.611], [-7.075, 2.644, 13.964], [-0.789, 2.602, 14.037], [-4.337, -1.56, 14.146], [-10.584, -1.699, 14.04], [-6.534, -0.78, 14.307], [-12.752, -0.826, 14.265], [-3.81, 4.819, 12.952], [-8.241, -1.666, 12.943], [-2.898, 2.4, 13.045], [-7.342, -4.095, 13.036], [-6.359, 6.964, 16.383], [-12.11, 4.913, 16.648], [-7.531, 10.513, 16.89], [-11.476, 1.347, 16.636], [-3.678, 8.376, 16.669], [-9.445, 6.28, 16.878], [-4.532, 11.307, 16.828], [-8.471, 2.772, 16.537], [-3.034, 6.191, 19.518], [-8.795, 4.369, 19.312], [-3.918, 9.358, 19.54], [-9.795, 7.828, 19.556], [-6.058, 5.713, 19.522], [-11.801, 3.822, 19.489], [-6.894, 8.725, 19.456], [-10.861, 0.568, 19.581], [-6.31, 6.643, 22.309], [-12.158, 5.028, 22.309], [-7.243, 9.873, 22.309], [-11.225, 1.798, 22.309], [-3.618, 8.258, 22.309], [-9.467, 6.643, 22.309], [-4.552, 11.488, 22.309], [-8.534, 3.413, 22.309], [-2.919, 5.835, 25.242], [-8.768, 4.22, 25.242], [-3.852, 9.065, 25.242], [-9.701, 7.45, 25.242], [-6.076, 5.835, 25.242], [-11.925, 4.22, 25.242], [-7.009, 9.065, 25.242], [-10.992, 0.99, 25.242]]}, "structure_relaxed_by_DFT": {"cell_angstrom": [[-1.866, 6.46, 0.0], [-10.765, -6.46, 0.0], [0.0, 0.0, 30.742]], "elements": ["Ge", "Ge", "Ni", "Ni", "Ge", "Ge", "Ge", "Ge", "Ni", "Ni", "Ge", "Ge", "Ni", "Ni", "Ni", "Ni", "Ge", "Ge", "Ni", "Ni", "Ge", "Ge", "Ge", "Ge", "Ni", "Ni", "Ge", "Ge", "Ni", "Ni", "Ni", "Ni", "Ge", "Ge", "Ni", "Ni", "Ge", "Ge", "Ge", "Ge", "Ni", "Ni", "Ge", "Ge", "Ni", "Ni", "Ni", "Ni", "Ge", "Ge", "Ni", "Ni", "Ge", "Ge", "Ge", "Ge", "Ni", "Ni", "Ge", "Ge", "Ni", "Ni", "Ni", "Ni", "Sn", "Sn", "Sn", "Sn", "Sn", "Sn", "Sn", "Sn", "Sn", "Sn", "Sn", "Sn", "Sn", "Sn", "Sn", "Sn", "Sn", "Sn", "Sn", "Sn", "Sn", "Sn", "Sn", "Sn", "Sn", "Sn", "Sn", "Sn", "Sn", "Sn", "Sn", "Sn"], "positions_angstrom": [[-5.816, 2.986, 5.5], [-10.265, -3.475, 5.5], [-5.622, -1.825, 5.874], [-11.937, -1.825, 5.874], [-4.12, -0.046, 5.765], [-10.436, -0.046, 5.765], [-3.363, 5.435, 5.924], [-7.812, -1.025, 5.924], [-6.379, 0.759, 6.163], [-10.828, -5.702, 6.163], [-1.985, 2.28, 6.201], [-8.301, 2.28, 6.201], [-4.21, 1.978, 6.999], [-8.659, -4.482, 6.999], [-3.294, -1.88, 7.229], [-9.61, -1.88, 7.229], [-5.588, -2.216, 8.124], [-11.903, -2.216, 8.124], [-1.098, -0.646, 8.326], [-7.413, -0.646, 8.326], [-5.98, 1.18, 8.425], [-10.429, -5.28, 8.425], [-3.387, 0.144, 8.519], [-9.702, 0.144, 8.519], [-1.968, 1.981, 8.674], [-8.284, 1.981, 8.674], [-3.775, 3.539, 8.74], [-8.224, -2.922, 8.74], [-6.042, 3.192, 9.642], [-10.491, -3.268, 9.642], [-5.157, -0.655, 9.914], [-11.472, -0.655, 9.914], [-2.952, 5.517, 10.698], [-7.395, -0.956, 10.702], [-2.985, 0.533, 10.888], [-9.293, 0.519, 10.872], [-1.536, 2.371, 10.953], [-7.869, 2.396, 10.951], [-5.226, 1.359, 11.315], [-9.639, -5.11, 11.379], [-3.834, 3.213, 10.994], [-8.285, -3.262, 10.985], [-3.779, -1.746, 11.508], [-10.108, -1.772, 11.5], [-1.553, 4.329, 12.14], [-5.957, -2.114, 12.174], [-0.87, 0.697, 12.492], [-7.231, 0.702, 12.472], [-3.027, 0.253, 13.464], [-9.404, 0.216, 13.446], [-5.147, 1.169, 13.812], [-9.587, -5.234, 13.929], [-4.443, 3.292, 14.538], [-8.719, -3.137, 14.695], [-7.077, 2.688, 13.911], [-0.784, 2.619, 13.997], [-4.323, -1.527, 14.121], [-10.544, -1.73, 13.961], [-6.508, -0.734, 14.267], [-12.666, -0.793, 14.193], [-3.78, 4.834, 12.966], [-8.208, -1.655, 12.936], [-2.905, 2.421, 13.039], [-7.363, -4.067, 13.032], [-6.372, 7.09, 16.313], [-12.132, 5.038, 16.539], [-7.554, 10.616, 16.864], [-11.491, 1.338, 16.628], [-3.655, 8.389, 16.606], [-9.459, 6.366, 16.811], [-4.502, 11.309, 16.733], [-8.455, 2.808, 16.522], [-3.076, 6.179, 19.422], [-8.846, 4.427, 19.193], [-3.927, 9.361, 19.436], [-9.849, 7.942, 19.514], [-6.118, 5.843, 19.372], [-11.859, 4.02, 19.351], [-6.92, 8.79, 19.337], [-10.85, 0.543, 19.512], [-6.311, 6.634, 22.194], [-12.16, 5.019, 22.194], [-7.244, 9.864, 22.194], [-11.227, 1.788, 22.194], [-3.62, 8.249, 22.194], [-9.469, 6.634, 22.194], [-4.553, 11.479, 22.194], [-8.536, 3.404, 22.194], [-2.92, 5.826, 25.128], [-8.769, 4.211, 25.128], [-3.853, 9.056, 25.128], [-9.702, 7.441, 25.128], [-6.078, 5.826, 25.128], [-11.927, 4.211, 25.128], [-7.011, 9.056, 25.128], [-10.994, 0.981, 25.128]]}, "work_of_adhesion_is_capped": "The calculated work to part is larger than the metal's own work of cohesion, so the work of adhesion is the latter. The work to part is the interface's, and a margin of under about 0.1 J/m² doesn't settle which would break first.", "run_times": ["search of a film's placings with PET-MAD (96 atoms): 138 s on 16 vCPUs (AMD EPYC).", "r²SCAN+rVV10 relaxation of a slab, 5 runs (32 to 96 atoms): 52 to 335 s each on 16 vCPUs (AMD EPYC, Intel Xeon)."]}